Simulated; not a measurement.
{"formula": "EuY2F8", "space_group": "Cm", "property": "electric field gradients and quadrupole couplings", "method": {"name": "r²SCAN", "program": "dft", "known_error": "In our tests on 74 crystals, none a known magnet or with a U, 83 quadrupole couplings lay typically 10% from the measured ones, but small ones can be far off, and in four salts with nearly degenerate d orbitals Fe's Mössbauer splittings were mostly 1.6 to 3 times too large."}, "notes": ["The gradients are for atoms at rest. Vzz is the tensor's principal value of largest size. A coupling is the size of eQVzz/h, for the isotope's tabulated quadrupole moment Q (Stone, IAEA, INDC(NDS)-0833, 2021). A site's number counts its element's sites in the structure's order.", "Spin–orbit coupling is left out, which can move the gradients at and beside Eu. In our tests it moved some heavy elements' by next to nothing, and Bi's in Bi₂Se₃ by over half.", "We haven't compared a gradient at Eu with measurement, so the known error doesn't cover it.", "The gradients are those of the magnetic state, whose order, uneven filling of the orbitals or slight distortion can give a site a gradient or an asymmetry that the structure's symmetry forbids. Where it makes a site's atoms differ, the largest is given. An NQR line leaves out the hyperfine field of that order, which would split it.", "The remaining notes are on the crystal's structure and ground state.", "r²SCAN can make the volume of a compound of divalent Eu 5% too small.", "r²SCAN puts europium's filled 4f states too high, so the real gap may be much wider than r²SCAN's.", "r²SCAN can choose the wrong magnetic order, or give one to a crystal that really has none."], "caution": "Some of these results are doubtful; see the notes after them.", "values": {"sites": {"Eu": {"Vzz_1e21_V_per_m2": 8.56, "asymmetry": 0.31, "Vzz_axis": "at 85° to its shortest bond (to F)", "isotope": "151Eu", "quadrupole_coupling_size_MHz": 187, "highest_NQR_line_MHz": 55.0}, "Y": {"Vzz_1e21_V_per_m2": 5.1, "asymmetry": 0.11}, "F1": {"Vzz_1e21_V_per_m2": -4.62, "asymmetry": 0.23}, "F2": {"Vzz_1e21_V_per_m2": -4.88, "asymmetry": 0.18}, "F3": {"Vzz_1e21_V_per_m2": 3.2, "asymmetry": 0.78}, "F4": {"Vzz_1e21_V_per_m2": 1.4, "asymmetry": 0.84}, "F5": {"Vzz_1e21_V_per_m2": -2.21, "asymmetry": 0.57}}}, "structure": {"cell": {"a": 6.903, "b": 10.259, "c": 4.215, "beta": 101.96}, "sites": [["Eu", "2a", 0, 0, 0], ["Y", "4b", 0.0031, 0.322, 0.4538], ["F", "2a", 0.3842, 0, 0.1611], ["F", "2a", 0.6243, 0, 0.7458], ["F", "4b", 0.0002, 0.2479, 0.9513], ["F", "4b", 0.1906, 0.1358, 0.5185], ["F", "4b", 0.3123, 0.364, 0.3749]], "relaxed_in": "r²SCAN", "starting_structure": "a calculated one from the Alexandria database"}, "ground_state": {"method": "r²SCAN", "program": "dft", "energy_above_hull_meV_per_atom": 13, "magnetic_order": "ferromagnetic", "kind_of_order_is_decided_in_this_method": false}, "notes_on_the_results": {"notes": ["Where the asymmetry is near 1, Vzz's sign and axis say little.", "The remaining notes are on the crystal's structure and ground state.", "The magnetic order is undecided, since the lowest states are too close to rank with confidence.", "The gap depends on the order: in r²SCAN and on the same k-points, another state, with opposed spins and no net moment, has a gap that is 0.05 eV wider."]}, "run_times": {"this_property": ["r²SCAN single point with electric field gradients (11 atoms, 288 k-points, spin-polarised): 79 s on 16 vCPUs (Intel Xeon)."]}}